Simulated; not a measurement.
{"material": "amorphous SiO₂/largely crystalline HfO₂ with an oxide layer of 50% Pr and 50% Ti, at 3.6×10¹⁴ cations/cm²", "family": "thinner and thicker dipole layers between amorphous silica and largely crystalline hafnia", "design": {"dopant": "Pr", "codopant": "Ti", "share": 50, "cations": 4}, "added_cations_1e14_per_cm2": {"Pr": 1.81, "Ti": 1.81}, "method": "Learned potentials made this structure. NEP89 quenched the two films, and PET-MAD relaxed them, and then, with every mass set to 25 u, melted the middle of the stack at 5000 K, held it at 3200 K for 4.5 ps, cooled it to 1400 K in 9 ps and then to 100 K, and relaxed it. r²SCAN in our DFT code at 500 eV (PAW, Γ point, dipole correction) then relaxed it for up to 12 steps, towards 0.12 eV/Å. Atoms tagged 0 stayed where the potentials put them, and those tagged 2 moved as one body. The undoped stacks' and crystalline oxides' values were calculated beforehand in our DFT code, with the same PAW files. A threshold shift is the vacuum step of a blank, which is the same stack with a layer of HfO₂, less this stack's. The learned potential is poor for open 4f shells, so it melted La in place of Pr, and only the DFT relaxation tells the two apart. There Pr is trivalent, with its 4f electrons held in the core, so their levels are left out of the gap. The blank's layer has as many cations as this one. What HSE06 adds to the blank is taken from a blank with eight. No cell was tested for whether bonds still join the silica to the hafnia.", "check_against_measurements": "At this dose the method failed its check. With La, Al and Y, mean shifts from the blank were 0.165 V off, where predicting no shift gives 0.166, though the three came out in the measured order. From the stack with no layer, which wasn't the check's zero, they were 0.05 V off. The measured values were interpolated or scaled from other doses, and the other elements and quantities are unchecked at this one. No measured shift was compared for Pr. Measured with Ti alone, in other stacks: about +0.25 V for 1 nm of its oxide (Maeng et al., Applied Physics Letters 96, 082905, 2010).", "limits": "There is no silicon channel, gate metal or fixed charge, and the layer was put at the interface by hand. The potentials have no explicit long-range electrostatics. PET-MAD's energies favour large dipoles more than r²SCAN's do, so it probably exaggerates differences between layers. The slab's free faces can set its gap. The melt's height is fixed by an assumed volume for each oxide, which the added thickness mostly repeats.", "note": "This is one small glass. Its step scatters from glass to glass by 0.6 to 1.2 V, depending on the layer, so only the mean of many is a prediction. A state's shares are as our DFT code divides it among the atoms, and another division would give other shares.", "caution": "Some of these results are doubtful; see the notes after them.", "zero_of_the_shifts": "The blank only adds HfO₂ to HfO₂, which should shift nothing, yet its vacuum step lies 0.21 ± 0.05 V from that of the stack with no layer, for an unknown cause. So the zero of these shifts is unsure by about that much, and those from the blank were mostly more negative than the measured ones.", "threshold_shift_of_all_cells_V": {"mean": -0.266, "standard_error": 0.067, "cells": 128, "mean_from_the_stack_with_no_layer": -0.053}, "r2SCAN": {"vacuum_step_hafnia_less_silica_eV": -0.394, "slab_gap_eV": 2.61, "highest_filled_state_shares": {"Si": 0.0, "O": 0.95, "Hf": 0.05, "Pr": 0.0, "Ti": 0.0}, "lowest_empty_state_shares": {"Si": 0.01, "O": 0.19, "Hf": 0.02, "Pr": 0.0, "Ti": 0.77}, "threshold_shift_V": -1.137, "largest_force_left_eV_per_angstrom": 0.373, "dopants": {"Pr": {"effective_coordination_number": 5.06, "oxygen_bond_angstrom": 2.421, "share_of_its_oxygens_on_Si": 0.55, "share_of_its_oxygens_on_Hf": 0.82}, "Ti": {"effective_coordination_number": 4.31, "oxygen_bond_angstrom": 1.877, "share_of_its_oxygens_on_Si": 0.62, "share_of_its_oxygens_on_Hf": 0.62}}, "Si_O_Si_bridges": 39, "oxygens_on_one_Si": 18, "O_O_bonds": 0}, "structure_from_the_learned_potentials": {"cell_angstrom": [10.5, 10.5, 28.0], "elements": "Si O O Si O O O O O O O O O O Si O O O O Si O Si O Si O O O Si O O Si O Si Si O O O O O Si O O Si Si Si Si Si O O O O O O Si Si O O O Si Si Si Si O O O O O O Si Si O O O O Hf O O Hf Hf O O Hf O O O O O Hf Hf O O Hf Hf O O Hf O O O O O Hf O O O Hf Hf Hf O O Hf O O O Hf O O O O O O O O Hf O Hf Hf Hf Hf O O O O O O O O Hf Hf Hf Hf O O O O O Pr O O Pr O Ti O O Ti", "tags": "10011111001101001000000010101101100110010001010000011001001111001111100122122122222111111222112121112121222112121222112211221121211122121222111111111111111", "positions_angstrom": [[5.768, 5.626, 9.952], [6.033, 1.217, 6.394], [3.886, 8.082, 8.71], [3.247, 6.158, 11.932], [1.472, 9.962, 11.563], [2.954, 7.798, 12.235], [0.211, 0.494, 9.242], [6.447, 4.206, 10.423], [4.447, 2.524, 8.12], [1.002, 2.716, 5.357], [1.129, 6.816, 14.237], [7.843, 2.215, 11.504], [8.086, 0.843, 8.08], [1.389, 7.753, 9.761], [3.244, 1.565, 8.65], [6.092, 9.52, 7.926], [10.4, 1.505, 11.53], [9.304, 9.105, 8.129], [6.905, 5.936, 6.122], [1.547, 9.244, 5.961], [5.449, 5.414, 8.373], [9.769, 4.477, 8.59], [0.288, 3.91, 7.49], [2.596, 6.413, 6.084], [9.697, 8.634, 14.31], [10.462, 9.365, 5.682], [8.555, 10.33, 10.444], [6.982, 0.121, 7.096], [1.804, 5.704, 11.357], [4.41, 5.903, 10.833], [2.14, 1.703, 5.972], [8.477, 4.766, 11.963], [6.559, 3.013, 15.203], [4.805, 9.402, 8.897], [7.857, 9.764, 6.028], [8.906, 3.486, 9.544], [7.205, 6.526, 13.518], [8.753, 5.523, 7.9], [1.642, 5.239, 5.486], [0.638, 2.37, 15.449], [5.622, 3.816, 6.221], [9.032, 7.354, 6.065], [8.516, 5.862, 6.336], [8.858, 0.971, 11.662], [4.952, 2.414, 6.57], [1.081, 0.735, 10.641], [9.152, 8.893, 6.493], [4.192, 6.049, 6.064], [2.104, 0.169, 5.42], [2.278, 7.878, 5.379], [9.487, 4.816, 5.474], [2.438, 1.569, 10.115], [1.968, 1.462, 15.764], [5.515, 5.344, 6.737], [2.284, 7.912, 8.461], [5.169, 9.452, 10.491], [2.138, 6.531, 7.639], [2.01, 1.713, 7.608], [9.208, 0.0, 8.94], [0.665, 6.556, 10.592], [8.031, 5.093, 13.515], [7.921, 3.699, 10.847], [3.814, 0.082, 8.488], [1.738, 9.137, 7.564], [10.488, 5.47, 9.652], [3.455, 5.371, 13.306], [6.788, 6.846, 10.218], [6.834, 3.791, 16.574], [2.448, 10.445, 15.618], [0.465, 4.179, 5.899], [3.65, 2.209, 5.622], [5.462, 8.213, 12.926], [7.394, 10.116, 22.576], [2.146, 3.105, 22.594], [7.264, 8.499, 17.932], [2.146, 10.109, 22.582], [4.589, 6.602, 22.643], [4.25, 9.78, 17.778], [6.018, 3.105, 21.102], [9.833, 3.109, 22.64], [7.393, 3.112, 22.57], [0.773, 10.11, 21.11], [9.835, 6.612, 22.634], [9.244, 5.294, 14.511], [0.934, 5.6, 16.489], [2.231, 9.621, 16.99], [0.558, 10.106, 19.046], [6.058, 7.6, 14.893], [7.332, 4.475, 18.391], [2.146, 6.612, 22.592], [4.589, 3.1, 22.638], [0.775, 3.111, 21.119], [1.248, 8.362, 18.38], [7.002, 3.929, 13.952], [10.158, 4.86, 20.824], [0.908, 8.508, 13.11], [2.182, 8.357, 20.63], [10.332, 8.196, 17.068], [5.972, 9.811, 18.875], [4.444, 6.419, 15.626], [7.43, 8.359, 20.625], [2.178, 5.265, 14.843], [10.157, 8.361, 20.818], [7.717, 7.475, 16.08], [2.185, 4.862, 20.637], [8.688, 8.36, 22.207], [3.438, 1.352, 22.215], [3.46, 2.928, 18.898], [3.37, 7.883, 18.281], [7.432, 4.867, 20.621], [0.127, 4.682, 18.151], [4.589, 10.102, 22.64], [6.212, 6.397, 18.62], [9.835, 10.11, 22.633], [8.685, 1.36, 22.204], [7.429, 1.36, 20.618], [1.237, 3.565, 14.516], [8.243, 10.032, 17.095], [10.157, 1.363, 20.82], [4.902, 1.353, 20.819], [3.784, 1.208, 18.12], [4.58, 0.273, 13.007], [4.907, 4.856, 20.828], [3.438, 8.352, 22.216], [5.691, 3.319, 19.032], [4.416, 6.338, 17.61], [8.685, 4.86, 22.207], [9.758, 6.782, 15.796], [6.019, 10.106, 21.108], [1.307, 3.134, 19.004], [5.041, 2.452, 14.93], [10.23, 7.416, 11.638], [2.182, 1.364, 20.63], [4.906, 8.354, 20.825], [8.926, 5.676, 17.538], [7.395, 6.611, 22.586], [0.007, 3.005, 16.79], [0.776, 6.61, 21.116], [6.024, 6.606, 21.113], [3.441, 4.853, 22.22], [8.598, 10.316, 14.974], [10.023, 1.215, 15.069], [6.599, 9.602, 14.715], [0.791, 6.48, 19.025], [7.228, 1.495, 15.061], [8.954, 3.421, 18.827], [7.772, 8.099, 11.684], [3.524, 4.568, 17.735], [1.978, 9.68, 14.309], [9.609, 1.289, 18.318], [4.137, 10.411, 15.732], [5.416, 0.666, 14.559], [8.486, 0.038, 12.903], [5.541, 8.385, 16.868], [4.278, 9.204, 12.097]]}, "structure_after_r2SCAN": {"cell_angstrom": [10.5, 10.5, 28.0], "elements": "Si O O Si O O O O O O O O O O Si O O O O Si O Si O Si O O O Si O O Si O Si Si O O O O O Si O O Si Si Si Si Si O O O O O O Si Si O O O Si Si Si Si O O O O O O Si Si O O O O Hf O O Hf Hf O O Hf O O O O O Hf Hf O O Hf Hf O O Hf O O O O O Hf O O O Hf Hf Hf O O Hf O O O Hf O O O O O O O O Hf O Hf Hf Hf Hf O O O O O O O O Hf Hf Hf Hf O O O O O Pr O O Pr O Ti O O Ti", "tags": "10011111001101001000000010101101100110010001010000011001001111001111100122122122222111111222112121112121222112121222112211221121211122121222111111111111111", "positions_angstrom": [[5.962, 5.658, 9.885], [6.033, 1.217, 6.394], [3.886, 8.082, 8.71], [3.471, 6.215, 11.765], [1.437, 10.008, 11.508], [3.231, 7.845, 11.994], [0.25, 0.515, 9.177], [6.628, 4.262, 10.433], [4.447, 2.524, 8.12], [1.002, 2.716, 5.357], [1.716, 6.872, 14.21], [7.933, 2.206, 11.543], [8.086, 0.843, 8.08], [1.374, 7.749, 9.748], [3.244, 1.565, 8.65], [6.092, 9.52, 7.926], [10.48, 1.634, 11.412], [9.304, 9.105, 8.129], [6.905, 5.936, 6.122], [1.547, 9.244, 5.961], [5.449, 5.414, 8.373], [9.769, 4.477, 8.59], [0.288, 3.91, 7.49], [2.596, 6.413, 6.084], [10.459, 8.813, 14.414], [10.462, 9.365, 5.682], [8.623, 10.371, 10.404], [6.982, 0.121, 7.096], [2.005, 5.708, 11.277], [4.59, 5.946, 10.672], [2.14, 1.703, 5.972], [8.812, 4.72, 11.865], [7.155, 3.055, 15.125], [4.805, 9.402, 8.897], [7.857, 9.764, 6.028], [8.964, 3.414, 9.495], [7.718, 6.628, 13.371], [8.753, 5.523, 7.9], [1.642, 5.239, 5.486], [1.477, 2.329, 15.28], [5.622, 3.816, 6.221], [9.032, 7.354, 6.065], [8.516, 5.862, 6.336], [8.999, 0.995, 11.612], [4.952, 2.414, 6.57], [1.117, 0.785, 10.576], [9.152, 8.893, 6.493], [4.192, 6.049, 6.064], [2.104, 0.169, 5.42], [2.278, 7.878, 5.379], [9.487, 4.816, 5.474], [2.472, 1.613, 10.106], [2.666, 1.208, 15.499], [5.515, 5.344, 6.737], [2.284, 7.912, 8.461], [5.194, 9.477, 10.495], [2.138, 6.531, 7.639], [2.01, 1.713, 7.608], [9.246, 0.026, 8.896], [0.766, 6.499, 10.602], [8.495, 5.174, 13.408], [8.069, 3.678, 10.849], [3.814, 0.082, 8.488], [1.738, 9.137, 7.564], [10.52, 5.446, 9.668], [3.881, 5.493, 13.118], [6.988, 6.874, 10.088], [7.569, 3.801, 16.462], [3.192, 10.205, 15.324], [0.465, 4.179, 5.899], [3.65, 2.209, 5.622], [5.809, 8.26, 12.941], [8.401, 10.039, 22.401], [3.153, 3.028, 22.418], [8.331, 8.481, 17.66], [3.153, 10.032, 22.406], [5.596, 6.525, 22.467], [5.113, 9.643, 17.71], [7.025, 3.028, 20.927], [10.84, 3.032, 22.464], [8.4, 3.035, 22.394], [1.78, 10.033, 20.934], [10.842, 6.535, 22.458], [9.77, 5.375, 14.343], [1.66, 5.715, 16.416], [2.717, 9.205, 16.486], [1.548, 10.043, 18.845], [6.65, 7.677, 14.823], [8.18, 4.441, 18.241], [3.153, 6.535, 22.417], [5.596, 3.023, 22.462], [1.782, 3.034, 20.943], [1.884, 8.255, 18.124], [7.414, 4.08, 13.906], [11.166, 4.783, 20.649], [1.337, 8.501, 12.973], [3.189, 8.28, 20.455], [10.5, 8.05, 17.371], [6.874, 9.742, 18.652], [4.998, 6.387, 15.521], [8.437, 8.282, 20.45], [2.994, 5.397, 14.857], [11.164, 8.284, 20.643], [8.431, 7.44, 15.871], [3.192, 4.785, 20.462], [9.695, 8.283, 22.032], [4.445, 1.275, 22.04], [4.382, 2.819, 18.7], [4.117, 7.849, 18.102], [8.439, 4.79, 20.445], [0.95, 4.591, 18.041], [5.596, 10.025, 22.465], [7.059, 6.282, 18.512], [10.842, 10.033, 22.457], [9.692, 1.283, 22.028], [8.436, 1.284, 20.443], [2.182, 3.596, 14.551], [9.057, 10.207, 16.889], [11.164, 1.286, 20.644], [5.909, 1.276, 20.643], [4.563, 1.062, 17.927], [5.268, 0.376, 12.952], [5.914, 4.779, 20.652], [4.445, 8.275, 22.04], [6.539, 3.2, 18.865], [5.228, 6.309, 17.533], [9.692, 4.783, 22.032], [10.45, 6.734, 15.665], [7.026, 10.029, 20.932], [2.191, 3.067, 18.846], [5.653, 2.412, 15.022], [10.433, 7.364, 11.737], [3.189, 1.288, 20.455], [5.913, 8.277, 20.649], [9.721, 5.513, 17.31], [8.402, 6.534, 22.411], [0.886, 2.879, 16.683], [1.783, 6.534, 20.94], [7.031, 6.529, 20.937], [4.448, 4.776, 22.045], [9.3, 10.504, 14.839], [10.746, 1.378, 14.718], [7.271, 9.625, 14.677], [1.672, 6.379, 18.867], [7.896, 1.6, 14.848], [9.814, 3.372, 18.703], [7.984, 8.157, 11.554], [4.366, 4.51, 17.577], [2.973, 9.605, 13.824], [10.5, 1.255, 18.254], [4.849, 10.189, 15.62], [6.081, 0.667, 14.503], [8.862, -0.039, 12.811], [6.334, 8.207, 16.806], [4.56, 9.295, 12.256]]}, "notes_on_the_results": {"known_limit": "Where our DFT code holds a lanthanide's 4f shell in the core, it uses pslibrary's PAW files with an added f projector. That projector was set by agreement with VASP, so a repeat in VASP isn't wholly independent. "}, "run_times": ["melt and quench of 2 cells with the learned potential PET-MAD, 64 runs (155 atoms): 2,982 to 7,378 s each on 4 vCPUs (AMD EPYC, Intel Xeon).", "r²SCAN relaxation in our DFT code, 128 runs (155 atoms): 131 to 1,157 s each on 16 vCPUs (AMD EPYC, Intel Xeon).", "HSE06 single point in our DFT code, 4 runs (155 atoms): 582 to 663 s each on 16 vCPUs (AMD EPYC)."]}